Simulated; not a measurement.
{"formula": "MgRuIr6", "space_group": "P4/mmm", "property": "relaxed structure and formation energy", "method": {"name": "r²SCAN", "program": "dft", "known_error": "On alloys and other crystals with few anions or none in our tests, it missed measured formation enthalpies by 0.05 eV per atom and volumes by 1.5% on average. Its competing phases and elements may have used any of our builds. Put on one zero, their energies agreed within 0.13 meV per atom in nine of ten, but about one magnetic run in fifty ended in another state."}, "notes": ["A learned potential took the relaxation's first steps, and DFT finished it. No distortion of lower symmetry was looked for, except any that an order of spins or orbitals brings, so the crystal may be unstable against one.", "The values with spin–orbit coupling rest on a further run, with no atom moved. All the others leave it out.", "The hull is built from a list of measured and predicted phases of these elements, in the same method. Most of those were relaxed by a learned potential and then loosely by DFT, which in a few left the potential's cell as it was.", "In our tests the cohesive energies of 22 transition metals missed by 0.4 eV per atom on average, and a compound carries its elements' errors in proportion.", "The states at the Fermi level are averaged over about 0.1 eV.", "A label such as Ir1 counts that element's sites, in the structure's order.", "The formation energy is relative to hcp Mg, hcp Ru and fcc Ir.", "Our list of phases has no other structure of this formula, so none was compared."], "values": {"formation_energy_eV_per_atom": -0.134, "energy_above_hull_meV_per_atom": 27, "cohesive_energy_eV_per_atom": 6.48, "band_gap_eV": 0.0, "states_at_fermi_level_per_eV_per_atom": 0.68, "unenhanced_sommerfeld_coefficient_mJ_per_K2_per_mol_of_atoms": 1.61, "density_g_per_cm3": 18.65, "volume_Å3_per_atom": 14.23, "magnetic_order": "none", "formation_energy_with_spin_orbit_eV_per_atom": -0.138, "band_gap_with_spin_orbit_eV": 0.0, "states_at_fermi_level_with_spin_orbit_per_eV_per_atom": 0.69, "dimensions_of_bonding": 3, "is_polar": false, "nearest_neighbours_Å": {"Ir–Ir": 2.68, "Ru–Ir": 2.68, "Mg–Ir": 2.71}, "neighbours": {"Mg": "12 Ir (4 at 2.71 and 8 at 2.76 Å) [cuboctahedron]", "Ru": "12 Ir (8 at 2.68 and 4 at 2.71 Å) [cuboctahedron]", "Ir1": "4 Mg at 2.71 Å and 8 Ir at 2.76 Å [cuboctahedron]", "Ir2": "8 Ir at 2.68 Å and 4 Ru at 2.71 Å [cuboctahedron]", "Ir3": "2 Ru at 2.68 Å, 8 Ir (2 at 2.68, 4 at 2.71 and 2 at 2.76 Å) and 2 Mg at 2.76 Å [cuboctahedron]"}, "shortest_distances_of_other_pairs_Å": {"Mg–Mg": 3.84, "Ru–Ru": 3.84, "Mg–Ru": 3.86}, "lowest_mixture_of_other_formulas": [{"formula": "MgIr3", "space_group": "Imm2", "share_of_atoms": 0.5, "formation_energy_eV_per_atom": -0.28, "structure_is_by_analogy": true}, {"formula": "RuIr5", "space_group": "Cmmm", "share_of_atoms": 0.375, "formation_energy_eV_per_atom": -0.038, "structure_is_from": "Alexandria"}, {"formula": "RuIr", "space_group": "Pmma", "share_of_atoms": 0.125, "formation_energy_eV_per_atom": -0.052, "structure_is_from": "our own calculations"}], "energy_above_that_mixture_meV_per_atom": 27}, "structure": {"cell": {"a": 3.838, "c": 7.729}, "sites": [["Mg", "1a", 0, 0, 0], ["Ru", "1b", 0, 0, 0.5], ["Ir", "1c", 0.5, 0.5, 0], ["Ir", "1d", 0.5, 0.5, 0.5], ["Ir", "4i", 0, 0.5, 0.2575]], "relaxed_in": "r²SCAN", "before_relaxation": {"source": "a calculated one from the Alexandria database", "space_group": "P4/mmm", "cell": {"a": 3.871, "c": 7.791}, "sites": [["Mg", "1a", 0, 0, 0], ["Ru", "1b", 0, 0, 0.5], ["Ir", "1c", 0.5, 0.5, 0], ["Ir", "1d", 0.5, 0.5, 0.5], ["Ir", "4i", 0, 0.5, 0.2575]]}}, "notes_on_the_results": {"notes": ["No lower state came from starting with parallel or opposed spins."]}, "run_times": {"relaxation_and_ground_state": ["The learned potential PET-MAD, first guess at the structure, which DFT may not use (8 atoms): 13 s on 4 vCPUs (AMD EPYC).", "r²SCAN single point, 12 runs: from 6 s (8 atoms, 294 k-points, light settings) to 35 s (16 atoms, 196 k-points, spin-polarised, light settings) on 4 vCPUs (AMD EPYC), summing to 3.1 min.", "r²SCAN single point (16 atoms, 192 k-points, spin-polarised, light settings): 18 s on 16 vCPUs (AMD EPYC).", "r²SCAN relaxation (8 atoms, 384 k-points, 5 steps): 17 s on 4 vCPUs (AMD EPYC).", "r²SCAN single point with band energies (8 atoms, 384 k-points, bands at 175 k-points): 21 s on 4 vCPUs (AMD EPYC).", "r²SCAN single point with density of states (8 atoms, 216 k-points, 1,728-point k-mesh for the density of states): 18 s on 4 vCPUs (AMD EPYC).", "r²SCAN+SOC single point with density of states (8 atoms, 216 k-points, 1,728-point k-mesh for the density of states): 17 s on 16 vCPUs (AMD EPYC).", "Together these used 26 vCPU-minutes."]}}